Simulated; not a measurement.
{"formula": "ScPd5Se", "space_group": "P4/mmm", "property": "orbital make-up of the electronic states", "method": {"name": "r²SCAN, with Löwdin's projections of the states", "program": "our DFT code", "known_error": "In our tests on 61 crystals, our DFT code and VASP agreed within 0.05 eV on a centre and 1 point on a share nine times in ten, but another choice of orbitals often changes a share by 10 to 60% of itself, and typically moves a centre by 0.1 eV, or by 0.3 for an early metal's d and 0.7 for a metal's p."}, "notes": ["Our DFT code projects the states on free atoms' orbitals, made orthogonal by Löwdin's method, and our own script averages over energy, so counts and shares are approximate.", "A shell's centre is the mean energy of the middle 80% of its filled states, over all its element's atoms, and its marks are the means around their 10% and 90% points. Its count includes its share of the bonds, so a formally empty shell has one too.", "Energies are from the Fermi level, and states are counted down to −12 eV, or −17 for Sc 3d and Se 4p. A shell may have gaps between its marks, so its centre is a mean and needn't be a level. Weight in a distant band can pull a mark far out, and the centre too.", "Densities of states are of both spins, and are converged to about 5%, except beside narrow peaks and in dips. Those at the Fermi level are averaged over about 0.1 eV, so beside a steep edge they take in its tail.", "The rest of the states lies in shells that aren't named, such as most elements' outer s, or in no orbital, as between the atoms. Most metals' empty p shells aren't projected on, so their neighbours' counts and shares take in part of that weight.", "The d shell of Sc is wide enough to take in part of the neighbours' states, so its weight in the filled states and at the Fermi level can be too high.", "These states are calculated without spin–orbit coupling, which would split Se 4p."], "structure": {"cell": {"a": 4.028, "c": 7.091}, "sites": [["Sc", "1a", 0, 0, 0], ["Pd", "1c", 0.5, 0.5, 0], ["Pd", "4i", 0, 0.5, 0.2745], ["Se", "1d", 0.5, 0.5, 0.5]], "relaxed_in": "r²SCAN", "starting_structure": "a calculated one from the Open Quantum Materials Database"}, "values": {"filled_shells": {"Sc 3d": {"electrons_per_atom": 1.6, "centre_eV": -3.02, "lower_mark_eV": -4.7, "upper_mark_eV": -1.0}, "Pd 4d": {"electrons_per_atom": 9.3, "centre_eV": -3.16, "lower_mark_eV": -4.9, "upper_mark_eV": -1.5}, "Se 4p": {"electrons_per_atom": 4.3, "centre_eV": -5.47, "lower_mark_eV": -7.0, "upper_mark_eV": -1.2}}, "states_at_the_fermi_level_per_eV_per_atom": 0.52, "mean_states_per_eV_per_atom_in_ranges_from_the_fermi_level": {"−1.5 to 0 eV": 0.56, "−0.3 to 0 eV": 0.4, "0 to 0.3 eV": 0.44, "0 to 1.5 eV": 0.39}, "shares_at_the_fermi_level_percent": {"Pd 4d": 52, "Se 4p": 18, "Sc 3d": 10, "the rest": 20}, "states_at_the_fermi_level_per_eV_per_atom_of_its_element": {"Sc 3d": 0.35, "Pd 4d": 0.38, "Se 4p": 0.66}}, "ground_state": {"method": "r²SCAN", "program": "our DFT code", "energy_above_hull_meV_per_atom": 30, "magnetic_order": "none"}, "notes_on_the_results": {"notes": ["Within 1.5 eV of the Fermi level the density of states, per eV and atom and averaged over about 0.1 eV, is highest (1.14) at −1.35 eV. Within 1.5 eV of the Fermi level it is lowest (0.25) at −0.60 eV."]}, "run_times": {"this_property": ["Our DFT code, r²SCAN single point with density of states (7 atoms, 405 k-points, 2,560-point k-mesh for the density of states): 45 s on 4 vCPUs (AMD EPYC)."]}}